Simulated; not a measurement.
{"formula": "CaPdUO6", "space_group": "P-31c", "property": "Bader charges", "method": {"name": "r²SCAN, with Bader's analysis of the density", "program": "our DFT code", "known_error": "In our tests on over 100 crystals, our DFT code's and VASP's mean charges of an element differed by 0.01 e in the median, and by about 0.3 e at most, in perchlorates, where our DFT code's match a calculation with all the electrons."}, "notes": ["A Bader charge is not an oxidation state: in a salt it's usually smaller, and in an alloy it also counts how the atoms share the space.", "Our own script averages the atoms' charges, and gives any maximum of the density on a bond between two like atoms of a non-metal or metalloid to those atoms.", "The values leave out spin–orbit coupling.", "The remaining notes are on the crystal's structure and ground state.", "Where empty 5f levels set the gap, that in r²SCAN can be far narrower than a hybrid functional's, and we haven't tested it against measurement.", "With spin–orbit coupling a gap in r²SCAN is usually too narrow, so it needn't be nearer the real one than the gap without."], "structure": {"cell": {"a": 5.335, "c": 10.105}, "sites": [["Ca", "2b", 0, 0, 0], ["Pd", "2c", "1/3", "2/3", 0.25], ["U", "2d", "2/3", "1/3", 0.25], ["O", "12i", 0.0109, 0.361, 0.1406]], "relaxed_in": "r²SCAN", "starting_structure": "a calculated one from the Alexandria database"}, "values": {"mean_charges_e": {"Ca": 1.66, "Pd": 1.49, "U": 2.96, "O": -1.02}, "mean_basin_volumes_Å3": {"Ca": 12.3, "Pd": 11.0, "U": 14.4, "O": 14.5}}, "ground_state": {"method": "r²SCAN", "program": "our DFT code", "energy_above_hull_meV_per_atom": 79, "magnetic_order": "none"}, "run_times": {"this_property": ["Our DFT code, r²SCAN single point with Bader charges (18 atoms, 196 k-points): 65 s on 4 vCPUs (Intel Xeon)."]}}